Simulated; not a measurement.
{"formula": "Ba2Au4GeSi3", "space_group": "P-4m2", "property": "orbital make-up of the electronic states", "method": {"name": "r²SCAN, with Löwdin's projections of the states", "program": "our DFT code", "known_error": "In our tests on 61 crystals, our DFT code and VASP agreed within 0.05 eV on a centre and 1 point on a share nine times in ten, but another choice of orbitals often changes a share by 10 to 60% of itself, and typically moves a centre by 0.1 eV, or by 0.3 for an early metal's d and 0.7 for a metal's p."}, "notes": ["Our DFT code projects the states on free atoms' orbitals, made orthogonal by Löwdin's method, and our own script averages over energy, so counts and shares are approximate.", "A shell's centre is the mean energy of the middle 80% of its filled states, over all its element's atoms, and its marks are the means around their 10% and 90% points. Its count includes its share of the bonds, so a formally empty shell has one too.", "Energies are from the Fermi level, and states are counted down to −12 eV, or −17 for Ba 5p, Ge 4s, Ge 4p and Si 3p. A shell may have gaps between its marks, so its centre is a mean and needn't be a level. Weight in a distant band can pull a mark far out, and the centre too.", "Densities of states are of both spins, and are converged to about 5%, except beside narrow peaks and in dips. Those at the Fermi level are averaged over about 0.1 eV, so beside a steep edge they take in its tail.", "The rest of the states lies in shells that aren't named, such as most elements' outer s, or in no orbital, as between the atoms. Most metals' empty p shells aren't projected on, so their neighbours' counts and shares take in part of that weight.", "The empty d shell of Ba is projected on for the shares, and not for the counts.", "The d shell of Ba is wide enough to take in part of the neighbours' states, so its weight at the Fermi level can be too high.", "These states are calculated without spin–orbit coupling, which would split Au 5d and Ba 5p."], "structure": {"cell": {"a": 4.555, "c": 10.436}, "sites": [["Ba", "2g", 0, 0.5, 0.2504], ["Au", "1a", 0, 0, 0], ["Au", "1b", 0.5, 0.5, 0], ["Au", "2g", 0, 0.5, 0.6273], ["Ge", "1c", 0.5, 0.5, 0.5], ["Si", "1d", 0, 0, 0.5], ["Si", "2g", 0, 0.5, 0.8765]], "relaxed_in": "r²SCAN", "starting_structure": "a calculated one from the Alexandria database"}, "values": {"filled_shells": {"Ba 5p": {"electrons_per_atom": 6.0, "centre_eV": -13.23, "lower_mark_eV": -13.4, "upper_mark_eV": -11.7}, "Au 5d": {"electrons_per_atom": 9.6, "centre_eV": -5.15, "lower_mark_eV": -6.4, "upper_mark_eV": -3.5}, "Ge 4s": {"electrons_per_atom": 1.7, "centre_eV": -8.27, "lower_mark_eV": -10.8, "upper_mark_eV": -2.4}, "Ge 4p": {"electrons_per_atom": 3.0, "centre_eV": -3.25, "lower_mark_eV": -7.6, "upper_mark_eV": -0.6}, "Si 3p": {"electrons_per_atom": 3.2, "centre_eV": -3.06, "lower_mark_eV": -6.8, "upper_mark_eV": -0.4}}, "states_at_the_fermi_level_per_eV_per_atom": 0.42, "mean_states_per_eV_per_atom_in_ranges_from_the_fermi_level": {"−1.5 to 0 eV": 0.48, "−0.3 to 0 eV": 0.47, "0 to 0.3 eV": 0.41, "0 to 1.5 eV": 0.32}, "shares_at_the_fermi_level_percent": {"Si 3p": 40, "Ba 5d": 21, "Au 5d": 13, "Ge 4p": 10, "Ge 4s": 2, "the rest": 15}, "states_at_the_fermi_level_per_eV_per_atom_of_its_element": {"Ba 5d": 0.43, "Au 5d": 0.14, "Ge 4s": 0.095, "Ge 4p": 0.4, "Si 3p": 0.57}}, "ground_state": {"method": "r²SCAN", "program": "our DFT code", "energy_above_hull_meV_per_atom": 60, "magnetic_order": "none"}, "notes_on_the_results": {"notes": ["Within 1.5 eV of the Fermi level the density of states, per eV and atom and averaged over about 0.1 eV, is highest (0.53) at −0.90 eV. It stays above half of that from −2.83 to +0.58 eV, which reaches beyond those 1.5 eV. Within 1.5 eV of the Fermi level it is lowest (0.24) at +1.00 eV."]}, "run_times": {"this_property": ["Our DFT code, r²SCAN single point with density of states, 2 runs (10 atoms, 256 k-points, 1,575-point k-mesh for the density of states): 30 to 32 s each on 16 vCPUs (AMD EPYC).", "Of these, the runs added for the analysis of the shells (methods run: r²SCAN) used 8.5 vCPU-minutes.", "Of these, the runs added for the analysis of the Fermi level (methods run: r²SCAN) used 8.0 vCPU-minutes.", "A calculation may also rest on runs that weren't added for it."]}}